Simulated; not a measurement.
{"formula": "ZrTe3", "space_group": "P2_1/m", "property": "electric field gradients and quadrupole couplings", "method": {"name": "r²SCAN+rVV10", "program": "dft", "known_error": "In our tests on 74 crystals, 83 quadrupole couplings of various elements lay typically 10% from the measured ones, and within 25% four times in five, though small ones can be far off."}, "notes": ["The gradients are for atoms at rest. Vzz is the tensor's principal value of largest size. A coupling is the size of eQVzz/h, for the isotope's tabulated quadrupole moment Q (Stone, IAEA, INDC(NDS)-0833, 2021). A site's number counts its element's sites in the structure's order.", "Spin–orbit coupling is left out, which can move the gradients at and beside Te. In our tests it moved some heavy elements' by next to nothing, and Bi's in Bi₂Se₃ by over half."], "caution": "Some of these results are doubtful; see the notes after them.", "values": {"sites": {"Zr": {"Vzz_1e21_V_per_m2": 1.24, "asymmetry": 0.71, "Vzz_axis": "at 65° to its shortest bond (to Te)", "isotope": "91Zr", "quadrupole_coupling_size_MHz": 5.29, "highest_NQR_line_MHz": 1.47}, "Te1": {"Vzz_1e21_V_per_m2": 56.6, "asymmetry": 0.08}, "Te2": {"Vzz_1e21_V_per_m2": 57.6, "asymmetry": 0.08}, "Te3": {"Vzz_1e21_V_per_m2": -5.51, "asymmetry": 0.29}}}, "structure": {"cell": {"a": 5.902, "b": 3.943, "c": 10.242, "beta": 97.89}, "sites": [["Zr", "2e", 0.2103, 0.25, 0.3332], ["Te", "2e", 0.0707, 0.25, 0.83], ["Te", "2e", 0.5941, 0.25, 0.8365], ["Te", "2e", 0.7364, 0.25, 0.4466]], "relaxed_in": "r²SCAN+rVV10", "starting_structure": "a measured one from the Crystallography Open Database"}, "ground_state": {"method": "r²SCAN+rVV10", "program": "dft", "energy_above_hull_meV_per_atom": 0, "magnetic_order": "none"}, "notes_on_the_results": {"notes": ["At Te1, Te2 and Te3, a coarser mesh of k-points may change the gradient by up to a quarter, or by 0.04 × 10²¹ V/m² where it is small."]}, "run_times": {"this_property": ["r²SCAN+rVV10 single point with electric field gradients, 2 runs (8 atoms): 23 s (1,680 k-points) and 27 s (810 k-points) on 16 vCPUs (AMD EPYC)."]}}